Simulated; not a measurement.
{"formula": "NaYbMnS3", "space_group": "P2_1/m", "property": "band gap", "method": {"name": "HSE06, without phonons or spin–orbit coupling", "program": "dft", "known_error": "In our tests on 44 magnetic insulators of 3d metals, HSE06 missed the measured gap, mostly an edge of absorption, by 0.7 eV on average, and was usually too wide."}, "notes": ["Whether the gap is direct is judged in the zone of the magnetic cell, which is twice as large as the crystal's primitive cell and folds its bands.", "HSE06 can hold up moments and open a false gap in a compound that is really a metal, as many with one d electron or a mixed valence are.", "HSE06 with spin–orbit coupling isn't set up here for magnets.", "Spin–orbit coupling, which is left out, splits a partly filled f shell, and may change this gap markedly.", "The remaining notes are on the crystal's structure and ground state.", "r²SCAN binds trivalent Yb too weakly, by about 0.6 eV for each Yb atom beyond its usual error, and divalent YbCl₂ by 0.4, in our tests against measurement. It also puts Yb's filled 4f levels too high, which narrows the gap of a compound of divalent Yb or closes it.", "r²SCAN can give a metal moments that are too large, or that the real one lacks, and can choose the wrong order."], "caution": "The crystal's structure or ground state is in some doubt; see the notes after the results.", "structure": {"cell": {"a": 6.803, "b": 3.886, "c": 9.717, "beta": 102.85}, "sites": [["Na", "2e", 0.1453, 0.25, 0.1776], ["Yb", "2e", 0.737, 0.25, 0.4457], ["Mn", "2e", 0.3795, 0.25, 0.8621], ["S", "2e", 0.061, 0.25, 0.6698], ["S", "2e", 0.5401, 0.25, 0.6616], ["S", "2e", 0.7168, 0.25, 0.0227]], "relaxed_in": "r²SCAN", "starting_structure": "a calculated one from the Open Quantum Materials Database"}, "values": {"band_gap_eV": 0.51, "gap_type": "indirect", "least_direct_gap_eV": 0.56, "band_gap_with_spin_orbit_eV": null}, "ground_state": {"method": "r²SCAN", "program": "dft", "energy_above_hull_meV_per_atom": 95, "band_gap_eV": 0.0, "band_gap_with_spin_orbit_eV": 0.0, "magnetic_order": "antiferromagnetic"}, "notes_on_the_results": {"notes": ["The structure was relaxed as a metal's, since r²SCAN leaves it no gap.", "The remaining notes are on the crystal's structure and ground state.", "In its magnetic order, a distortion strains the crystal by up to 0.5% and shifts atoms by up to 0.03 Å, which is averaged out in the structure that is given.", "With an open 4f shell on Yb, the crystal may really have a gap: in our tests r²SCAN left none in NaYbS₂, to which HSE06 gave 2.2 eV."]}, "run_times": {"this_property": ["HSE06 single point with band energies, 3 runs (24 atoms, 36 k-points, spin-polarised): from 91 min (bands at 7 k-points) to 9.5 h (bands at 15 k-points) on 32 vCPUs, summing to 13 h.", "PBEsol+U single point, 2 runs (24 atoms, 8 k-points, spin-polarised): 19 to 23 s each on 4 vCPUs (AMD EPYC).", "PBEsol+U search for the lowest filling of the orbitals (24 atoms, 8 k-points, spin-polarised, light settings): 25 s on 4 vCPUs (AMD EPYC).", "Together these used 408 vCPU-hours."]}}